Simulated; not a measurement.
{"title": "Selective deposition: a molecule's loss from a full layer of CF₃COOH [trifluoroacetic acid] on amorphous Al₂O₃ with 7.2 OH per nm², by H₂ [hydrogen]", "notation": "A star marks what is bound to the surface. Where an atom or a bond is called the face's, it may be the layer's.", "scope": "Only a few sorts of loss were searched, and “the by-product” is whatever leaves the layer. No other isomer of what leaves was searched.", "series": [{"series": "Selective deposition: a molecule's loss from a layer of CF₃COOH [trifluoroacetic acid] on each surface, by H₂ [hydrogen]", "what_changes": "the surface"}, {"series": "Selective deposition: a molecule's loss from a layer of each inhibitor on amorphous Al₂O₃ with 7.2 OH per nm², by H₂ [hydrogen]", "what_changes": "the inhibitor"}, {"series": "Selective deposition: a molecule's loss from a layer of CF₃COOH [trifluoroacetic acid] on amorphous Al₂O₃ with 7.2 OH per nm², by each co-reactant", "what_changes": "the co-reactant"}], "method": {"slab": "The slab was cut from a glass that the learned potential PET-MAD-S 1.6 quenched from the melt, and that r²SCAN+rVV10 relaxed to zero stress. Its lower part is held, and carries three split water molecules. That potential placed the water, and annealed the slab, and r²SCAN+rVV10 then chose among several forms. It carries a layer of C₂O₂F₃ from CF₃COOH, held by O–Al bonds, in place of some of the face's OH (CF₃COOH + OH* → C₂O₂F₃* + H₂O), with 4 in the cell, or 3.6 per nm². Learned potentials proposed that packing, and it's full by our own criterion. For each sort of loss up to three molecules were tried, from the half that the potential finds better held (or the nearest pairs, for a disulfide), and the easiest is given. A weaker one may go sooner, and the last ones later. For this record DFT relaxed all but the 52 held atoms of the slab's 131 (Al₃₆C₈H₁₀O₆₅F₁₂), in a periodic cell of 10.36 by 10.70 Å at 90° (1.11 nm²) that is 30 Å high.", "dft": "Plane-wave PAW DFT, with a cutoff of 570 eV (around which the plane waves fade out), the Γ point alone, Gaussian smearing of 0.01 eV and a dipole correction. Each gas is one molecule in a box, at the same cutoff. Structures were converged on r²SCAN+rVV10's own forces, to 0.03 eV/Å unless a doubt says otherwise, by our optimiser, in which a learned potential only chooses the next point. Each energy is then a single point with a search for lower electronic states, magnetic ones included. The values in HSE06-D3(BJ), optB88-vdW, rev-vdW-DF2 and ωB97M-V are such single points on r²SCAN+rVV10's structures, and not those methods' own minima or saddles.", "search_for_poses": "The bound state is the lowest unreacted one that the searches for reactions met, so only places near the reacting sites were tried.", "search_for_reactions": "The sorts of reaction were chosen by rule, from the molecule's groups and the face's sites. Each was searched with the potential PET-MAD (PET-MAD-S 1.6, learned from r²SCAN without spin), with D3(BJ) added, from many docked starts at a few sites of each kind, by climbing from half-made bonds and by driving them. DFT followed the likeliest paths of the likeliest sorts, going by their tops and by how firmly their products are held. A product is its own path's, and a lower one may lie at another site. A saddle has a negative curvature in DFT, and was followed down on both sides. No barrier was searched for between the gas, the bound state and a path's own start. A lower path, or another reaction altogether, may exist.", "warnings": "The optimiser's points go through the program's interface for dynamics, which can warn of a trajectory's energy whenever the search jumps to an unrelated structure. A real change of electronic state at a given structure shows against its single point, and is then listed as a doubt.", "states": "All of these are r²SCAN+rVV10's, unless a key names another method. An atom's number is its place in the cell, and a bonded neighbour is any atom within about 1.3 times the sum of the covalent radii, which at a saddle can be a mere contact. Energies count from the surface before the step, with any arriving gas far away. An imaginary wavenumber is from DFT's curvature along a direction that the optimiser's model gave, so its size is a lower limit. A slab's gap and edges are those of the whole thin slab at its k-points, surface states and underside included, so they aren't the material's own. Where a molecule has no bound empty level, its LUMO is a state of its box. The dipole is the whole cell's, and is positive where its positive end is on top. Lists of vibrations hold the other atoms still, and so can give a smaller imaginary one. Positions are those of the molecule and the atoms that hold it, with the vacuum along +z."}, "known_errors": ["This method's transition states missed our check against measurements: r²SCAN+rVV10 put 18 of 19, mostly of small molecules on silicon and metals, lower against the gas than experiments do, and was off by 0.38 eV on average (76% of their mean size, or 3.7 decades in a rate at 250 °C), and rev-vdW-DF2 by 0.30 eV (59%). A second check judged r²SCAN+rVV10's mean errors by pass marks that we fixed beforehand. Its measurements are mostly of small molecules, and its desorptions mostly of weakly bound ones, near 200 K. The 55 free-energy barriers to desorption from metals were 22% off, mostly too high, which passes, but is no better than guessing one value for all (rev-vdW-DF2 was 30% off, mostly too low, and misses). Without Au and Ag r²SCAN+rVV10's error is 32%, which would miss. The 31 on bare oxides and graphite were 18% off, which passes (rev-vdW-DF2 was 29% off, and misses). The 20 prefactors of desorption were 1.5 decades off, mostly too high, which only just passes, but is no better than guessing one value for all. The 16 free-energy barriers to a first reaction on metals were 26% off, mostly too low, which misses (rev-vdW-DF2 was 26% off, mostly too low, and misses). The 14 free-energy barriers to a layer's decomposition on metals were 51% off, mostly too high, which misses, and is no better than guessing one value for all (rev-vdW-DF2 was 50% off, and misses). The worst was four times too high, in a perfect layer that left its fragments no free site, and 3 more layers gave no value. The 10 chances that a precursor reacts at a collision were 4.2 decades off, too high in 8, which misses, and is no better than guessing one value for all (rev-vdW-DF2 was 4.0 decades off, too high in 8, and misses). About half of those references are our estimates from the dose that saturates a face, whereas the calculation is for its best site. The 12 chances that H₂ or CH₄ reacts at a collision with a metal were 1.6 decades off, too high in 12, which passes (rev-vdW-DF2 was 1.0 decades off, too high in 10, and passes). The 43 full layers' densities were 27% off, which misses. On metals the outcome was right for 42 of 43 molecules that react on heating, and 18 of 27 that leave whole, which misses. Another 5 of its slowest cases hadn't ended. No rate was checked for a precursor of Mo, Ru or Hf, on a native oxide, or for any precursor on a layer.", "Outside the rates, energies are electronic ones, extrapolated to no smearing, with no zero-point, thermal or entropy terms and no spin–orbit coupling. They hold for this slab and coverage, and the slab's size wasn't varied for this case.", "The layer is one small, perfect patch, and its neighbours' rearranging adds noise to every energy. A molecule beside a gap, a step or an earlier loss may go much sooner. One that has made further bonds to the face or to its neighbours, which this layer leaves out, may go much later.", "These are calculated steps on ideal slabs, and no forecast of whether or where a film grows, even where the methods agree. A rule that we built on such steps called 22 of 50 published cases of selective deposition rightly (44%), where always saying “no selectivity” gets 25.", "The Al₂O₃ slab isn't in its lowest form. The values here count from the slab as it was prepared, unless they say otherwise."], "doubts": ["This is one patch of 1.1 nm² of one glass, whose sites differ from each other and from other patches'.", "Some of these results are doubtful; see the notes after them."], "binding": {"value": {"quantity": "adsorption energy, which is negative where it binds. With its sign turned it's the barrier to desorption, if none lies in the way of adsorption", "eV": {"r²SCAN+rVV10": -0.14, "HSE06-D3(BJ)": -0.14, "optB88-vdW": -0.15, "rev-vdW-DF2": -0.12, "ωB97M-V": -0.17}, "agreement": "The slab's 5 methods with dispersion agree on the sign, and span 0.05 eV, or 36% of r²SCAN+rVV10's value."}, "held_by": "no bond or hydrogen bond, going by distances", "shortest_distances_Å": {"its H to the face's Al": 2.47}, "states": {"the surface alone": {"bonded_neighbours_Å": {"Al89": "O90 1.79, O71 1.84, O81 1.86, O56 1.89, O78 1.91"}, "bader_charges_e": {"Al89": 2.6}, "gap_eV": {"r²SCAN+rVV10": 4.68, "HSE06-D3(BJ)": 5.76}, "band_edges_from_the_vacuum_eV": {"r²SCAN+rVV10": {"highest_filled": -8.15, "lowest_empty": -3.46}, "HSE06-D3(BJ)": {"highest_filled": -9.02, "lowest_empty": -3.25}}, "dipole_e_Å": -1.07}, "the free molecule": {"bonded_neighbours_Å": {"H132": "H133 0.74", "H133": "H132 0.74"}, "bader_charges_e": {"H132": 0.0, "H133": 0.0}, "homo_lumo_gap_eV": {"r²SCAN+rVV10": 10.91, "HSE06-D3(BJ)": 11.49}}, "the bound molecule": {"bonded_neighbours_Å": {"Al89": "O90 1.79, O71 1.84, O81 1.87, O78 1.91, O56 1.92", "H132": "H133 0.75", "H133": "H132 0.75"}, "bader_charges_e": {"Al89": 2.6, "H132": 0.01, "H133": 0.0, "sum over the atoms from the gas": 0.01}, "gap_eV": {"r²SCAN+rVV10": 4.65, "HSE06-D3(BJ)": 5.77}, "dipole_e_Å": -1.01}}, "vibrations": {"method": "r²SCAN+rVV10, harmonic, with imaginary wavenumbers written as negative", "moving_atoms": "H2", "zero_point_energy_less_the_reactants_eV": 0.07, "wavenumbers_per_cm": [4343, 563, 309, 263, 136, -161]}, "positions_Å": "O56 8.63 5.96 13.50; O71 8.92 6.74 15.91; O78 6.51 7.14 14.81; O81 6.06 4.72 14.91; Al89 7.66 5.65 15.13; O90 8.69 4.20 15.33; H132 6.98 5.22 17.46; H133 6.82 5.95 17.49"}, "reactions": [{"sort": "the group's replacement by the co-reactant", "equation": "C₂F₃O₂* + H₂ → CF₃COOH + H*", "reacting_bonds": {"where_the_path's_search_began": "at an Al atom bonded to five O, for the second molecule that was tried", "bonds_to_form": ["H133–O113", "H132–Al73"], "bonds_to_break": ["H132–H133"], "bonds_free_to_break_or_stay": ["O111–Al73"]}, "outcome": "One saddle was found on the path.", "values": [{"quantity": "barrier, from the bound molecule to the highest saddle", "eV": {"HSE06-D3(BJ)": 1.97, "optB88-vdW": 1.99, "rev-vdW-DF2": 1.96, "ωB97M-V": 2.04}}, {"quantity": "energy of the highest saddle, from the reactants apart", "eV": {"HSE06-D3(BJ)": 1.83, "optB88-vdW": 1.84, "rev-vdW-DF2": 1.84, "ωB97M-V": 1.87}}, {"quantity": "reaction energy with all the products on the surface, from the reactants apart", "eV": {"HSE06-D3(BJ)": 1.1, "optB88-vdW": 1.21, "rev-vdW-DF2": 1.2, "ωB97M-V": 1.2}}, {"quantity": "reaction energy with the by-product in the gas, from the reactants apart", "eV": {"HSE06-D3(BJ)": 1.92, "optB88-vdW": 2.18, "rev-vdW-DF2": 1.99, "ωB97M-V": 2.05}}, {"quantity": "desorption energy of the by-product, which includes the surface's relaxation afterwards, with no barrier searched for", "eV": {"r²SCAN+rVV10": 0.93, "HSE06-D3(BJ)": 0.82, "optB88-vdW": 0.97, "rev-vdW-DF2": 0.79, "ωB97M-V": 0.86}, "agreement": "The slab's 5 methods with dispersion agree on the sign, and span 0.18 eV, or 19% of r²SCAN+rVV10's value."}], "states": [{"state": "the path's start", "is": "a minimum", "energy_eV": 0.1, "lengths_Å": {"H133–O113": 3.26, "H132–Al73": 3.5, "H132–H133": 0.74, "O111–Al73": 1.85}}, {"state": "the saddle", "is": "a saddle", "lengths_Å": {"H133–O113": 1.15, "H132–Al73": 1.76, "H132–H133": 1.05, "O111–Al73": 2.3}, "angles_deg": {"H132–H133–O113": 168, "H133–H132–Al73": 124, "O111–Al73–H132": 75}, "imaginary_wavenumber_per_cm": 279, "bonded_neighbours_Å": {"O111": "C112 1.23, Al73 2.30", "O113": "H133 1.15, C112 1.27", "H132": "Al73 1.76", "H133": "O113 1.15"}, "bader_charges_e": {"Al73": 2.58, "O111": -1.28, "O113": -1.16, "H132": -0.61, "H133": 0.5}, "gap_eV": {"r²SCAN+rVV10": 4.3, "HSE06-D3(BJ)": 5.34}, "dipole_e_Å": -0.8}, {"state": "the path's end", "is": "a minimum", "lengths_Å": {"H133–O113": 1.02, "H132–Al73": 1.66, "H132–H133": 1.41, "O111–Al73": 4.21}, "bonded_neighbours_Å": {"O111": "C112 1.21", "O113": "H133 1.02, C112 1.30", "H132": "Al73 1.66", "H133": "O113 1.02"}, "bader_charges_e": {"Al73": 2.55, "O111": -1.24, "O113": -1.18, "H132": -0.71, "H133": 0.6}, "gap_eV": {"r²SCAN+rVV10": 4.5, "HSE06-D3(BJ)": 5.52}, "dipole_e_Å": -0.85}, {"state": "the surface after the step", "is": "a minimum", "lengths_Å": {"H132–Al73": 1.62}, "bonded_neighbours_Å": {"Al73": "H132 1.62, O57 1.88, O82 1.90, O76 1.94, O85 1.98", "H132": "Al73 1.62"}, "bader_charges_e": {"Al73": 2.53, "H132": -0.74}, "gap_eV": {"r²SCAN+rVV10": 3.95, "HSE06-D3(BJ)": 4.94}, "band_edges_from_the_vacuum_eV": {"r²SCAN+rVV10": {"highest_filled": -7.05, "lowest_empty": -3.1}, "HSE06-D3(BJ)": {"highest_filled": -7.67, "lowest_empty": -2.73}}, "dipole_e_Å": -0.76}, {"state": "the leaving gas", "is": "a molecule of C₂HO₂F₃", "lengths_Å": {"H133–O113": 0.97}, "bonded_neighbours_Å": {"O111": "C112 1.19", "O113": "H133 0.97, C112 1.34", "H133": "O113 0.97"}, "bader_charges_e": {"O111": -1.18, "O113": -1.14, "H133": 0.61}, "homo_lumo_gap_eV": {"r²SCAN+rVV10": 5.75, "HSE06-D3(BJ)": 7.22}}], "vibrations_at_its_top": {"method": "r²SCAN+rVV10, harmonic, with imaginary wavenumbers written as negative", "moving_atoms": "C2H3AlF3O3", "zero_point_energy_less_the_reactants_eV": 0.13, "wavenumbers_per_cm": [3756, 1838, 1795, 1630, 1433, 1290, 1221, 1181, 1167, 1130, 1048, 842, 824, 782, 743, 688, 596, 516, 513, 446, 440, 414, 389, 359, 326, 285, 270, 262, 183, 161, 138, 71, 52, 43, 37, -263]}, "positions_Å": {"the saddle": "O57 2.76 8.54 13.08; Al73 2.86 8.41 14.97; O76 3.45 6.57 14.88; O82 1.02 7.94 15.19; O85 3.72 10.16 14.82; O111 4.64 8.14 16.41; C112 4.56 8.30 17.62; O113 3.60 8.86 18.26; C114 5.71 7.81 18.52; F115 6.48 6.93 17.86; F116 6.49 8.85 18.87; F117 5.27 7.23 19.63; H132 2.35 9.16 16.48; H133 2.86 9.07 17.40", "the surface after the step": "O57 2.75 8.54 13.07; Al73 2.84 8.37 14.95; O76 3.50 6.55 14.87; O82 1.00 8.01 15.22; O85 3.79 10.10 14.85; H132 3.05 8.53 16.54"}}], "rates": {"about": "Rates are by transition-state theory, from each named method's energies on r²SCAN+rVV10's structures, with a value for each temperature. The spread is the range of the methods' logarithms. rev-vdW-DF2 and optB88-vdW are close kin, so their agreement shows little. Gases are ideal, with their translation, rigid rotation, symmetry number and spin. Calculated vibrations are r²SCAN+rVV10's harmonic ones, of the whole molecule and of the surface's light atoms that it engages. A small imaginary one counts as real, and any under 50 cm⁻¹ is raised to that. Every site is taken to cover 0.2 nm², to match the calculated one, to ignore its neighbours and to trap each molecule that strikes it while it's empty. Desorption follows from that by detailed balance. “At once” marks a constant over kT/h, about 10¹³ s⁻¹, where this theory fails and no spread is given. A reaction's rate is how fast an unreacted site is converted for good, if that were its only reaction. A layer's group that leaves as a molecule counts as lost only once it's in the gas. The rate includes the wait for a molecule, so it can't exceed the collisions, and methods that all reach that limit may still differ on the barrier. Tunnelling, other conformers and a weakly bound molecule's free gliding are left out, so the spread isn't the whole error. These are single steps on an ideal face, and not rates of growth.", "celsius": [150, 250, 350, 450], "gas_pressure_Pa": 10, "log10_collisions_with_a_site_per_second": [5.3, 5.2, 5.2, 5.1], "the_whole_molecule": {"vibrations": "calculated", "entropy_of_adsorption_J_per_mol_K_at_250_C_and_1_bar": -88, "desorption": {"log10_rate_constant_per_second": {"r²SCAN+rVV10": ["at once", "at once", "at once", "at once"], "rev-vdW-DF2": ["at once", "at once", "at once", "at once"], "optB88-vdW": [12.9, "at once", "at once", "at once"], "HSE06-D3(BJ)": ["at once", "at once", "at once", "at once"], "ωB97M-V": [12.8, 13.0, 13.1, 13.1]}}, "log10_share_of_sites_taken_if_it_did_not_react": {"r²SCAN+rVV10": [-7.8, -8.0, -8.1, -8.1], "rev-vdW-DF2": [-8.1, -8.2, -8.3, -8.3], "optB88-vdW": [-7.7, -7.9, -8.0, -8.1], "HSE06-D3(BJ)": [-7.8, -8.0, -8.1, -8.1], "ωB97M-V": [-7.5, -7.8, -7.9, -8.0], "spread": [0.6, 0.4, 0.4, 0.3]}}, "reactions": [{"equation": "C₂F₃O₂* + H₂ → CF₃COOH + H*", "vibrations": "calculated", "over_its_transition_state_from_the_bound_molecule": {"log10_prefactor_per_second_at_250_C": 11.3, "arrhenius_activation_energy_eV_at_250_C": {"r²SCAN+rVV10": 1.94, "optB88-vdW": 1.99, "HSE06-D3(BJ)": 1.97, "ωB97M-V": 2.04}, "log10_rate_constant_per_second": {"rev-vdW-DF2": [-12.0, -7.5, -4.5, -2.3], "optB88-vdW": [-12.4, -7.8, -4.8, -2.5], "HSE06-D3(BJ)": [-12.1, -7.6, -4.6, -2.4], "ωB97M-V": [-12.9, -8.3, -5.1, -2.9]}}, "log10_reverse_rate_constant_per_second": {"r²SCAN+rVV10": [6.1, 7.3, 8.1, 8.7], "rev-vdW-DF2": [5.2, 6.6, 7.5, 8.2], "optB88-vdW": [5.4, 6.8, 7.7, 8.3], "HSE06-D3(BJ)": [4.3, 5.8, 6.9, 7.6], "ωB97M-V": [4.8, 6.3, 7.3, 8.0], "spread": [1.5, 1.2, 1.1]}, "desorption_of_its_by_product": {"log10_prefactor_per_second_at_250_C": 17.1, "arrhenius_activation_energy_eV_at_250_C": {"r²SCAN+rVV10": 0.86, "rev-vdW-DF2": 0.71, "optB88-vdW": 0.89, "HSE06-D3(BJ)": 0.75, "ωB97M-V": 0.78}, "log10_rate_constant_per_second": {"r²SCAN+rVV10": [6.9, 8.9, 10.2, 11.1], "rev-vdW-DF2": [8.6, 10.3, 11.4, 12.1], "optB88-vdW": [6.5, 8.5, 9.9, 10.9], "HSE06-D3(BJ)": [8.2, 9.9, 11.1, 11.9], "ωB97M-V": [7.8, 9.6, 10.8, 11.7], "spread": [2.1, 1.5, 1.2]}}, "log10_chance_that_a_colliding_molecule_reacts_before_it_leaves": {"rev-vdW-DF2": [-25.4, -20.9, -17.9, -15.8], "optB88-vdW": [-25.3, -20.9, -17.9, -15.7], "HSE06-D3(BJ)": [-25.2, -20.8, -17.8, -15.7], "ωB97M-V": [-25.7, -21.3, -18.2, -16.0]}, "log10_rate_per_site_per_second": {"rev-vdW-DF2": [-20.1, -15.7, -12.8, -10.6], "optB88-vdW": [-20.1, -15.7, -12.7, -10.6], "HSE06-D3(BJ)": [-19.9, -15.6, -12.7, -10.5], "ωB97M-V": [-20.5, -16.0, -13.0, -10.9]}}]}, "notes_on_the_results": {"doubts": ["The layer is crowded, in that its weakest molecule gains 0.7 eV less than a lone one in r²SCAN+rVV10. Any one molecule's loss can relieve that, so a fast loss may only thin the layer."]}, "run_times": ["r²SCAN+rVV10 relaxation, with the learned potential PET-MAD choosing the steps, 6 runs (125 to 133 atoms): 42 to 208 s each on 16 vCPUs (AMD EPYC, Intel Xeon).", "r²SCAN+rVV10 single point, with a search for lower electronic states, 9 runs (125 to 133 atoms): 69 to 317 s each on 16 vCPUs (AMD EPYC, Intel Xeon).", "r²SCAN+rVV10 relaxation of a molecule in the DFT code, with the learned potential PET-MAD choosing the steps, 2 runs (2 to 8 atoms): 11 to 147 s each on 8 vCPUs (AMD EPYC, Intel Xeon).", "r²SCAN+rVV10 single point of a molecule in the DFT code, with a search for lower electronic states, 2 runs (2 to 8 atoms): 14 to 127 s each on 8 vCPUs (AMD EPYC, Intel Xeon).", "search for the step's paths with the learned potential PET-MAD and D3(BJ) (133 atoms): 4,985 s on 32 vCPUs (Intel Xeon).", "r²SCAN+rVV10 search for saddles and their ends in the DFT code, with the learned potential PET-MAD choosing the steps (133 atoms): 1,016 s on 16 vCPUs (AMD EPYC).", "anneals by molecular dynamics, and relaxations with a learned potential, and not DFT (125 atoms): 58 s on one shared H100.", "rev-vdW-DF2 single point of a molecule in the DFT code, with a search for lower electronic states, 2 runs (2 to 8 atoms): 11 to 35 s each on 8 vCPUs (AMD EPYC, Intel Xeon).", "optB88-vdW single point of a molecule in the DFT code, with a search for lower electronic states, 2 runs (2 to 8 atoms): 9 to 86 s each on 8 vCPUs (AMD EPYC, Intel Xeon).", "HSE06-D3(BJ) single point of a molecule in the DFT code, with a search for lower electronic states, 2 runs (2 to 8 atoms): 13 to 47 s each on 8 vCPUs (AMD EPYC, Intel Xeon).", "ωB97M-V single point of a molecule in the DFT code, with a search for lower electronic states, 2 runs (2 to 8 atoms): 33 to 233 s each on 8 vCPUs (AMD EPYC, Intel Xeon).", "rev-vdW-DF2 single point, with a search for lower electronic states (131 atoms): 60 s on 16 vCPUs (Intel Xeon).", "optB88-vdW single point, with a search for lower electronic states (131 atoms): 166 s on 16 vCPUs (Intel Xeon).", "HSE06-D3(BJ) single point, with a search for lower electronic states (131 atoms): 203 s on 16 vCPUs (AMD EPYC).", "ωB97M-V single point, with a search for lower electronic states (131 atoms): 991 s on 16 vCPUs (Intel Xeon).", "rev-vdW-DF2 single points on 4 structures in the DFT code, with a search for lower electronic states (133 atoms): 291 s on 16 vCPUs (AMD EPYC).", "optB88-vdW single points on 4 structures in the DFT code, with a search for lower electronic states (133 atoms): 410 s on 16 vCPUs (Intel Xeon).", "HSE06-D3(BJ) single points on 4 structures in the DFT code, with a search for lower electronic states (133 atoms): 2,129 s on 16 vCPUs (AMD EPYC).", "ωB97M-V single points on 4 structures in the DFT code, with a search for lower electronic states (133 atoms): 3,991 s on 16 vCPUs (AMD EPYC).", "r²SCAN+rVV10 force constants by finite differences in the DFT code, 6 runs (125 to 133 atoms): 148 to 991 s each on 16 vCPUs (AMD EPYC, Intel Xeon).", "r²SCAN+rVV10 force constants by finite differences in the DFT code, 2 runs (2 to 8 atoms): 23 to 263 s each on 8 vCPUs (AMD EPYC)."]}